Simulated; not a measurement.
{"formula": "Cs2CdI3Br", "space_group": "Immm", "property": "effective masses", "method": {"name": "r²SCAN+rVV10 without spin–orbit coupling or phonons, as the bare bands' conductivity masses, averaged over each edge's carriers at 300 K", "program": "The DFT code and BoltzTraP2 26.3.1", "known_error": "We have no test on bands as narrow as its holes', whose masses depend strongly on the functional, and whose real carriers often hop as small polarons, while in our tests the electrons' masses of 12 semiconductors were 8% off HSE06's."}, "notes": ["A carrier's mass is the harmonic mean over directions.", "The distance to the next band is the least at one k-point, among the states within 0.1 eV of the edge.", "Spin–orbit coupling on its heavy atoms can change the masses markedly.", "Coordinates of k are in the reciprocal axes of the conventional cell.", "The remaining notes are on the crystal's structure and ground state.", "The gap of a halide in r²SCAN+rVV10 is typically 25 to 35% too narrow, by our tests.", "With spin–orbit coupling a gap in r²SCAN+rVV10 is usually too narrow, so it needn't be nearer the real one than the gap without."], "caution": "Some of these results are doubtful; see the notes after them.", "values": {"electron_mass_mₑ": 0.48, "electron_masses_by_direction_mₑ": {"along b": 0.36, "along a": 0.42, "along c": 0.92}, "electron_density_of_states_mass_mₑ": 0.49, "effective_density_of_conduction_states_at_300_K_per_cm3": 8.5e+18, "conduction_bottom_at": "Γ", "distance_to_the_next_conduction_band_eV": 2.55, "hole_mass_mₑ": 3.1, "hole_masses_by_direction_mₑ": {"along b": 1.4, "along c": 4.8, "along a": 23}, "hole_density_of_states_mass_mₑ": 9.1, "effective_density_of_valence_states_at_300_K_per_cm3": 6.9e+20, "valence_top_at": "zone-boundary point k = (0, 0.5, 0.5)", "distance_to_the_next_valence_band_eV": 0.0}, "structure": {"cell": {"a": 5.614, "b": 5.864, "c": 18.705}, "sites": [["Cs", "4i", 0, 0, 0.3622], ["Cd", "2a", 0, 0, 0], ["I", "2d", 0.5, 0, 0.5], ["I", "4i", 0, 0, 0.1586], ["Br", "2b", 0, 0.5, 0.5]], "relaxed_in": "r²SCAN+rVV10", "starting_structure": "a calculated one from the Alexandria database"}, "ground_state": {"method": "r²SCAN+rVV10", "program": "dft", "energy_above_hull_meV_per_atom": 21, "magnetic_order": "none"}, "notes_on_the_results": {"notes": ["HSE06 puts the valence top at zone-boundary point k = (0.5, 0.5, 0), so the holes' masses may differ from these."]}, "run_times": {"this_property": ["r²SCAN+rVV10 single point with band energies, 2 runs (7 atoms, 32 k-points): 15 s (bands at 29 k-points) and 21 s (bands at 40 k-points) on 4 vCPUs (Intel Xeon).", "r²SCAN+rVV10 single point with band energies, 4 runs (7 atoms, 32 k-points): from 16 s (bands at 320 k-points) to 43 s (bands at 234 k-points) on 16 vCPUs (Intel Xeon), summing to 1.8 min.", "BoltzTraP2, band interpolation and Boltzmann transport (7 atoms, 6 bands, 519 irreducible k-points): 17 s on 4 vCPUs (Intel Xeon).", "Together these used 32 vCPU-minutes."]}}